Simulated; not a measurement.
{"formula": "HoMoO4Br", "space_group": "P-1", "property": "band gap under pressure", "method": {"name": "r²SCAN, from cells of slightly less and more volume with the shape and atoms relaxed, at 0 K", "program": "our DFT code", "known_error": "In our tests of r²SCAN on nine mostly stiff crystals without moments, the gap's dE/d ln V was on average 1.0 eV from the measured one and its dE/dP 7 meV per GPa, though a soft crystal's error per GPa can be many times that; none of those tests used our PAW files with 4f in the core."}, "notes": ["The remaining notes are on the crystal's structure and ground state.", "Ho is calculated as trivalent, with its 4f electrons held in the core, so their moment and levels are left out. Its PAW file is pslibrary's, regenerated with an added f projector that was set by agreement with VASP.", "The gap in r²SCAN is usually too narrow, but the 4f levels that are left out, above all Pr's and Tb's, can really lie inside a wide gap, and make the real one narrower still."], "caution": "Some of these results are doubtful; see the notes after them.", "structure": {"cell": {"a": 6.91, "b": 7.196, "c": 10.786, "alpha": 102.96, "beta": 107.88, "gamma": 94.94}, "sites": [["Ho", "2i", 0.1207, 0.337, 0.2339], ["Ho", "2i", 0.1641, 0.1033, 0.7317], ["Mo", "2i", 0.2258, 0.8166, 0.1335], ["Mo", "2i", 0.2714, 0.5864, 0.6264], ["O", "2i", 0.0913, 0.0103, 0.183], ["O", "2i", 0.1439, 0.6321, 0.1988], ["O", "2i", 0.1562, 0.7801, 0.7024], ["O", "2i", 0.1566, 0.7356, 0.9581], ["O", "2i", 0.1669, 0.5045, 0.449], ["O", "2i", 0.2276, 0.3966, 0.6972], ["O", "2i", 0.4632, 0.3458, 0.3318], ["O", "2i", 0.5068, 0.112, 0.7956], ["Br", "2i", 0.2371, -0.0046, 0.4784], ["Br", "2i", 0.3141, 0.2817, 0.0178]], "relaxed_in": "r²SCAN", "starting_structure": "a calculated one from the Materials Project"}, "values": {"gap_slope_with_pressure_meV_per_GPa": null, "gap_slope_with_log_volume_eV": null, "least_direct_gap_slope_with_log_volume_eV": null, "hydrostatic_bulk_modulus_GPa": 49.7}, "ground_state": {"method": "r²SCAN", "program": "our DFT code", "energy_above_hull_meV_per_atom": 0, "band_gap_eV": 2.26, "magnetic_order_without_4f_moments": "none"}, "notes_on_the_results": {"notes": ["With 2% less and more volume (steps of 0.02 in ln V), and the shape and atoms relaxed, the pressure changes by +0.89 and −1.10 GPa, which is a bulk modulus of 49.7 GPa. Each 1% of volume changes a by 0.46%, b by 0.34% and c by 0.23%, and the angles too.", "The r²SCAN gap changes by −70 meV when squeezed and by +52 meV when stretched. Those make no single slope. The squeezed side alone gives a dE/d ln V of 3.51 eV and the stretched side 2.58, and neither counts as a result.", "The least direct gap changes by −66 meV when squeezed and by +47 meV when stretched. Those make no single slope. The squeezed side alone gives a dE/d ln V of 3.29 eV and the stretched side 2.33, and neither counts as a result.", "The remaining notes are on the crystal's structure and ground state.", "Learned potentials relaxed some other structures of this formula and put them higher, and DFT didn't calculate them, so one may still be lower."]}, "run_times": {"this_property": ["Our DFT code, r²SCAN relaxation in a fixed cell, 11 runs (28 atoms, 84 k-points): from 51 s (4 steps) to 1.8 min (7 steps) on 16 vCPUs (AMD EPYC), summing to 14 min.", "Our DFT code, r²SCAN single point with band energies, 3 runs (28 atoms, 24 k-points, bands at 54 k-points): 19 to 21 s each on 16 vCPUs (AMD EPYC), summing to 60 s.", "Together these used 4.0 vCPU-hours."]}}